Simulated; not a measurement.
{"formula": "HfN", "space_group": "Fm-3m", "property": "relaxed structure and ground state", "method": {"name": "r²SCAN+D3", "program": "dft", "in_general": "The crystal is relaxed with density functional theory in a plane-wave PAW code, using r²SCAN+D3, with spin. That is r²SCAN, a meta-GGA functional, with the D3(BJ) correction for dispersion forces. DFT starts from a learned potential's guess (PET-MAD or PET-OMat) where that lies near the starting structure, and from the starting structure too where the guess goes far. A few collinear magnetic orders are tried wherever a moment survives, and the relaxation keeps the starting symmetry unless such an order lowers it. All this is at 0 K, for perfectly ordered crystals, without zero-point energy, spin–orbit coupling or a Hubbard U. D3 adds an attraction between pairs of atoms, whose strength goes by their elements and their numbers of neighbours. It is used with Becke–Johnson damping and without its three-body term. D4 has one, but its pair terms differ too, since they depend on charges and have other fitted numbers. In the binding between layers, chains or molecules, that difference outweighed the triples in about half of 38 crystals that we compared. For some elements the pairs' strength can change abruptly with the number of neighbours, which put steps of up to 75 meV per atom in the energies of their measured crystals as we scaled the cells. Such steps turned up with Cr, Mn, Fe, Co, Ni, Ge, Mo, Tc, Ru, Pd, In, Sn, W, Re, Tl and Pb, though seldom with some of them."}, "values": {"volume_Å3_per_atom": 11.48, "density_g_per_cm3": 13.92, "formation_energy_eV_per_atom": -1.954, "band_gap_eV": 0.0, "magnetic_order": "none"}, "structure": {"cell": {"a": 4.512}, "sites": [["Hf", "4a", 0, 0, 0], ["N", "4b", 0.5, 0.5, 0.5]], "relaxed_in": "r²SCAN+D3", "starting_structure": "a measured one from the Crystallography Open Database", "before_relaxation": {"space_group": "Fm-3m", "cell": {"a": 4.518}, "sites": [["Hf", "4a", 0, 0, 0], ["N", "4b", 0.5, 0.5, 0.5]]}}, "measured": ["Measured at an unlisted temperature: a = 4.518 Å (Rudy, Metallurgical Transactions 1, 1249, 1970; COD 1539063). The relaxed volume is 0.4% smaller."], "notes_on_the_results": {"notes": ["Relaxed HfN: space group Fm-3m, 2 atoms in the primitive cell, 11.48 Å³ per atom, 13.92 g/cm³", "Neighbours: Hf has 6 N at 2.26 Å and 12 Hf at 3.19 Å [HfN₆ octahedron]. N has 6 Hf at 2.26 Å.", "Formation energy: −1.954 eV per atom, from hcp Hf (space group P6_3/mmc) and N₂ molecules.", "Magnetism: no moments. No lower state came from starting with parallel spins.", "Band gap (r²SCAN+D3): none, so it is a metal. The density of states at the Fermi level, averaged over about 0.1 eV, is 0.29 per eV per atom."]}, "run_times": {"this_calculation": ["r²SCAN+D3 single point, 4 runs (2 atoms): from 2 s (7×7×7 k-mesh, spin-polarised) to 15 s (13×13×13 k-mesh, spin-polarised, light settings) on 4 vCPUs (Intel Xeon), summing to 27 s.", "r²SCAN+D3 relaxation, 2 runs (2 atoms): 17 s (16×16×16 k-mesh, 5 steps) and 17 s (21×21×21 k-mesh, 2 steps) on 4 vCPUs (Intel Xeon).", "r²SCAN+D3 single point with band energies (2 atoms, 12×12×12 k-mesh, bands at 298 k-points): 9 s on 4 vCPUs (Intel Xeon).", "s-dftd3, D3 dispersion energies at several volumes (2 atoms): 1 s on 4 vCPUs (AMD EPYC).", "Together these used 4.7 vCPU-minutes."]}}